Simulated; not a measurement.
{"formula": "SrMgF4", "space_group": "Cmc2_1", "property": "point defect", "of": {"defect": "Sm on Sr's site"}, "method": {"name": "HSE06 supercell at one k-point, with the atoms held where r²SCAN left them after a search in PBEsol, and corrected for its size, with the 4f electrons of Sm held in the core, as many as Sm³⁺ has", "program": "VASP 6.6.1, with our DFT code for the band gap and the permittivities, and pydefect 0.10.1 for the correction", "known_error": "This sort of defect wasn't checked systematically, but donors' levels deeper than 0.1 eV were 0.3 eV from measured ones on average, and anion vacancies' 0.5 eV; any level at which the 4f shell of Sm gains or loses an electron is missing, and so is any charge that needs one."}, "notes": ["Charges from +1 to −1 were calculated, in a supercell of 72 atoms whose images lie 10.9 Å apart. There, at one mean-value k-point, away from Γ, VASP relaxed eleven defect structures with PBEsol, and then, with r²SCAN, the best at each charge that the defect held. A relaxation stops, often at its first step in the second functional, once it is predicted to gain under 4 meV more in the first or 8 meV in the second, and that gain is counted. One that runs out of steps may have up to 50 meV left. The size correction (after Kumagai and Oba) uses a static permittivity of 6.8 to 16.4 by axis.", "The 4f electrons of Sm are held in the core, so any band edge, level or trapping that they would bring is left out.", "Only the nearest neighbours are listed, so longer bonds may be left out.", "The remaining notes are on the crystal's structure and ground state.", "The gap of a halide in r²SCAN is typically 25 to 35% too narrow, by our tests."], "caution": "Some of these results are doubtful; see the notes after them.", "structure": {"cell": {"a": 3.942, "b": 14.403, "c": 5.61}, "sites": [["Sr", "4a", 0, 0.1578, 0], ["Mg", "4a", 0, 0.4156, 0.0532], ["F", "4a", 0, 0.0844, 0.5743], ["F", "4a", 0, 0.2984, 0.2457], ["F", "4a", 0, 0.3384, 0.7684], ["F", "4a", 0, 0.4659, 0.3888]], "relaxed_in": "r²SCAN", "starting_structure": "a measured one from the Crystallography Open Database"}, "values": {"host_band_gap_eV": 9.12, "stable_charges": [1, 0], "further_charges_may_be_stable": true, "transition_levels": [{"charges": "+1/0", "above_valence_band_eV": 8.45, "below_conduction_band_eV": 0.68}]}, "ground_state": {"method": "r²SCAN", "program": "our DFT code", "energy_above_hull_meV_per_atom": 18, "magnetic_order": "none"}, "notes_on_the_results": {"notes": ["VASP then ran HSE06 on two of the defect's structures and on the perfect cell, with the atoms held. Those are the states that were stable in r²SCAN or might become so, and the hybrid hasn't tested any other charge. The valence-band top is the perfect cell's highest level, moved by r²SCAN's step from its k-point to the true top, and the gap of 9.1 eV is HSE06's by our DFT code.", "As the Fermi level rises through the gap, the defect's charge goes from +1 to 0. (+1/0) lies 8.45 eV above the valence-band top and 0.68 eV below the conduction-band bottom. No negative state was found to be stable in the gap (but no starting structure put a second electron into the first one's distortion).", "Counting from the valence-band top, the study from r²SCAN's energies, in the same gap, has (+1/0) at 7.27 eV. That study's energy at a charge of 0 isn't plain r²SCAN's, whose self-interaction tends to spread a carrier. The trapped electron's energy is taken from its orbital, as calculated in the same structure without that carrier. Not all of that study's levels are settled.", "At a charge of +1, it has 9 F at 2.33 to 2.59 Å, where Sr had 9 F at 2.45 to 2.91 Å. At a charge of 0, with one unpaired electron and 89% of the atoms' spin on one Sm, it has 8 F at 2.42 to 2.64 Å, where Sr had 9 F at 2.45 to 2.91 Å (of which 1 F is now 3.23 Å away).", "With self-interaction taken out, the study in r²SCAN traps an electron 1.86 eV from the conduction-band bottom, at a charge of 0. Methods can differ by half an eV or more on such a carrier, even on one structure.", "HSE06 often makes so wide a gap too narrow, by a few tenths of an eV or, in the widest, by over 2 eV, so levels may lie further from one edge or both than is given, and one just inside the true gap may be missed.", "Another form of this crystal is 2 meV per atom lower, so this one may be unstable to a distortion that this supercell can't hold."]}, "run_times": {"this_property": ["Our DFT code, r²SCAN single point (12 atoms, 60 k-points): 10 s on 4 vCPUs (AMD EPYC).", "Our DFT code, HSE06 single point with band energies (12 atoms, 36 k-points, bands at 3 k-points): 34 s on 16 vCPUs (AMD EPYC).", "Our DFT code, r²SCAN single point with band energies (12 atoms, 144 k-points, bands at 4 k-points): 12 s on 4 vCPUs (AMD EPYC).", "Our DFT code, r²SCAN DFPT Γ-point phonons, permittivity and Born charges with their ground state (12 atoms, 60 k-points, further k-points of its own for the field's response): 22 s on 16 vCPUs (AMD EPYC).", "pydefect, finite-size charge corrections, 15 runs: 2 to 3 s each on 4 vCPUs, summing to 32 s.", "Its runs, timed or not, include those on the perfect crystal, and the semilocal search for the defect's structures."]}}